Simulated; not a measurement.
{"material": "amorphous Ga₂O₃", "defect": "S in place of O", "method": "These results are calculated by density functional theory, in the hybrid HSE06 unless a key names another functional. The film is modelled by 6 periodic cells, with no surface, which were chosen from 8 for a low energy and a wide gap. First the learned potential PET-MAD-S 1.6 quenched them from the melt at about 50 K/ps, with springs to keep hot anions from pairing. r²SCAN then aged each by keeping whichever of over 100 local disturbances lowered it, and r²SCAN+rVV10 relaxed it to zero stress. Plain r²SCAN then relaxed its atoms once more. Each site is a random O atom of a cell. The film only relaxes about the defect, and isn't melted or annealed with it, so an impurity that was there during growth may be bonded otherwise. Our plane-wave PAW DFT code relaxed each charge at fixed volume and spin, first in r²SCAN (500 eV) from distorted starts and from the neighbouring charges' structures, and then in HSE06 (450 eV) from the best of those, at the k-point (¼, ¼, ¼), with Γ too for the band edges. Spin–orbit coupling and zero-point motion are left out. Charged cells have Kumagai and Oba's correction, and vertical levels that of Gake et al., both in our own code, with the film's dielectric constants from perturbation theory in r²SCAN, at Γ in one to three of its cells.", "known_error": "In our tests, mostly on vacancies, H and main-group guests in oxides and nitrides, a site's thermodynamic level in HSE06 moved by 0.05 eV in VASP at the same structures (root mean square), by 0.2 in a cell four times as large, and by 0.2 with 60% more starts, which moved a mean of six sites by 0.1. Most hardly moved, and a few by 1 eV or more. Those starts moved HSE06's vertical levels by 0.4 eV, and formation energies in both HSE06 and r²SCAN by 0.2, apart from two sites in Si₃N₄. Where we compared them, HSE06's gaps of such cells lay from about 1.5 eV under measured ones (SiO₂ and AlN) to about 1 over (Nb₂O₅), so whether a level near an edge is in a real film's gap isn't settled.", "check_against_measurements": "In HSE06, eleven vertical levels in amorphous oxides were 0.9 eV from measured absorption, photoemission and detrapping energies (root mean square), which misses our bar of 0.6, though an absorption also has the attraction that these leave out. The error in a change was 1.2 eV, against 2.1 for predicting none. HSE06's thermodynamic levels in two silicate glasses failed against redox potentials in melts: under 80% of pairs were in order, and changes were worse than predicting none. A melt compensates each charge and these cells don't, and the errors follow the defect's charge, by about 1 eV for each unit.", "definitions": "A level is the Fermi level at which two relaxed charges are equal in energy, whatever barrier lies between them. A vertical level keeps the atoms of its first charge, and has no attraction between electron and hole. Each method's edges are its own highest filled and lowest empty levels of the same cell with nothing added. They can be tail states, and they and the film's own traps can lie on the miscoordinated atoms that a fast quench leaves. U is the level at which a charge gains an electron less that at which it loses one. It is given only at sites where every carrier is on or beside the defect, so its mean needn't be the difference of the mean levels. A carrier counts as spread if under about half of it lies in a sphere of 15 atoms' volume. So small a cell can't hold a shallow, hydrogen-like state. A state with no unpaired electron is spin-restricted. Each method has its own state of each charge, which is the lowest that it found, except that one with a spread carrier has to be 0.7 eV lower to count, and one with a carrier trapped elsewhere 0.5 eV. Charges that weren't tried can be lower, as the film itself can trap further carriers. A bond is any contact within 0.45 Å of the covalent radii's sum that no third atom bridges at over 80°. Formation energies have the Fermi level at the method's own valence edge, and exchange atoms with orthorhombic S₈ and O₂ molecules. They leave out what the glass itself gained, where undoing the defect shows a gain. An atom's spin or share is that in its Voronoi cell.", "charges_tried": ["+2", "+1", "0", "−1"], "site": "1 of 6", "place_angstrom": [5.05, 6.97, 1.65], "bonds_of_the_O_that_was_there_in_r2scan": "Ga at 1.83, Ga at 1.85, Ga at 2.04 Å", "the_host_cells_atoms_by_number_of_bonds_in_r2scan": {"Ga": {"4": 16, "5": 20, "6": 6}, "O": {"2": 1, "3": 50, "4": 12}}, "structure_before_relaxing_made_from_the_r2scan_host": {"lattice_angstrom": [[11.111, 0.098, 0.059], [0.102, 10.433, 0.263], [0.052, 0.265, 10.515]], "positions_angstrom": {"Ga1": [1.2, 8.9, 10.68], "Ga2": [6.72, 6.31, 1.29], "Ga3": [4.69, 10.46, 4.02], "Ga4": [2.4, 1.36, 5.32], "Ga5": [0.75, 6.71, 3.29], "Ga6": [3.93, 7.1, 3.35], "Ga7": [7.64, 6.76, 4.57], "Ga8": [7.87, 10.58, 6.47], "Ga9": [4.87, 10.24, 7.3], "Ga10": [8.64, 5.41, 9.49], "Ga11": [9.61, 8.95, 4.11], "Ga12": [8.02, 1.93, 9.23], "Ga13": [0.39, 2.63, 6.72], "Ga14": [7.77, 4.08, 3.4], "Ga15": [0.97, 6.97, 7.98], "Ga16": [3.79, 9.96, 0.9], "Ga17": [10.51, 0.43, 1.22], "Ga18": [8.23, 3.24, 6.55], "Ga19": [3.12, 8.26, 6.11], "Ga20": [4.16, 3.68, 3.56], "Ga21": [2.59, 4.76, 1.36], "Ga22": [6.22, 7.37, 7.66], "Ga23": [4.3, 7.14, -0.04], "Ga24": [2.93, 4.66, 9.01], "Ga25": [0.08, 9.61, 6.34], "Ga26": [8.02, 1.29, 3.11], "Ga27": [6.53, 9.09, 2.54], "Ga28": [5.93, 2.19, 5.08], "Ga29": [11.17, 5.56, 0.23], "Ga30": [2.01, 1.66, 2.13], "Ga31": [10.14, 5.52, 5.84], "Ga32": [9.03, 7.78, 7.33], "Ga33": [10.0, 10.26, 9.36], "Ga34": [2.04, 0.91, 8.44], "Ga35": [4.84, 1.81, 9.4], "Ga36": [6.63, 9.51, 9.96], "Ga37": [2.34, 5.07, 5.67], "Ga38": [6.11, 4.3, 9.17], "Ga39": [0.19, 2.93, 9.98], "Ga40": [1.76, 9.59, 3.54], "Ga41": [5.45, 4.99, 6.27], "Ga42": [9.3, 7.79, 1.32], "O43": [0.67, 5.65, 4.84], "O44": [8.42, 4.74, 5.06], "O45": [9.87, 1.63, 9.94], "O46": [1.35, 1.06, 3.73], "O47": [4.57, 8.45, 7.22], "O48": [9.44, 6.3, 0.33], "O49": [6.98, 5.29, 10.53], "O50": [6.32, 3.35, 6.48], "O51": [10.19, 9.11, 7.94], "O52": [9.38, 10.47, 2.79], "O53": [3.31, 0.21, 2.27], "O54": [7.96, 6.62, 8.27], "O55": [0.92, 10.22, 9.39], "O56": [5.86, 0.36, 5.68], "O57": [6.41, 2.52, 10.02], "O58": [6.35, 0.44, 2.95], "O59": [6.27, 6.57, 5.77], "O60": [1.62, 4.32, 10.32], "O61": [8.36, 1.51, 7.41], "O62": [7.78, 8.47, 3.81], "O63": [10.22, 7.58, 2.89], "O64": [8.16, 10.44, 9.82], "O65": [10.25, 4.5, 9.85], "O66": [0.38, 8.89, 4.62], "O67": [3.64, 5.74, 10.38], "O68": [8.52, 2.85, 2.34], "O69": [0.92, 5.52, 1.83], "O70": [4.03, 4.3, 5.38], "O71": [4.33, 3.49, 8.84], "O72": [3.28, 6.74, 5.17], "O73": [3.1, 8.75, 10.64], "O74": [2.18, 5.53, 7.55], "O75": [7.44, 8.9, 7.27], "O76": [5.54, 0.32, 8.58], "O77": [3.28, 0.93, 7.07], "O78": [2.23, 7.81, 2.95], "O79": [1.09, 9.78, 1.73], "O80": [7.93, 3.86, 8.5], "O81": [5.6, 9.77, 0.94], "O82": [10.49, 6.39, 7.51], "O83": [9.42, 10.05, 5.62], "O84": [0.97, 7.19, 9.83], "O85": [3.13, 3.08, 2.04], "O86": [3.21, 1.14, 9.99], "O87": [0.48, 1.89, 1.13], "O88": [9.24, 7.21, 5.5], "O89": [3.11, 9.82, 5.07], "O90": [5.81, 7.92, 9.49], "O91": [5.99, 3.47, 3.66], "O92": [4.11, 1.82, 4.41], "O93": [7.49, 8.07, 1.14], "O94": [7.46, 5.83, 2.9], "O95": [3.5, 5.32, 2.93], "O96": [1.15, 2.55, 8.43], "O97": [0.75, 0.82, 6.42], "O98": [10.28, 9.09, 0.47], "O99": [5.37, 5.64, 8.01], "O100": [1.76, 3.19, 5.65], "O101": [7.83, 1.84, 4.92], "O102": [1.56, 8.43, 7.06], "O103": [5.03, 8.63, 3.61], "O104": [10.06, 3.75, 6.6], "S105": [5.05, 6.97, 1.65]}}, "gap_in_hse06_ev": 3.86, "gap_in_r2scan_ev": 2.68, "levels": [{"charges": "+2/+1", "above_valence_edge_in_hse06_ev": 2.72, "below_conduction_edge_in_hse06_ev": 1.14, "above_valence_edge_in_r2scan_ev": 1.66}, {"charges": "+1/0", "above_valence_edge_in_hse06_ev": 1.51, "below_conduction_edge_in_hse06_ev": 2.35, "above_valence_edge_in_r2scan_ev": 0.71}, {"charges": "0/−1", "above_valence_edge_in_hse06_ev": 4.05, "below_conduction_edge_in_hse06_ev": -0.19, "above_valence_edge_in_r2scan_ev": 3.08, "notes_on_hse06": ["Here it lies above the conduction edge, so charge −1 is at best metastable.", "Here a carrier lies mainly on the film's atoms beyond the defect's first neighbours at charge −1, in a trap that the film has anyway or that the defect made."]}, {"charges": "+2/0", "above_valence_edge_in_hse06_ev": 2.12, "below_conduction_edge_in_hse06_ev": 1.75, "above_valence_edge_in_r2scan_ev": 1.19}], "vertical_levels": [{"from_charge": "+1", "to_charge": "+2", "above_valence_edge_in_hse06_ev": -0.19, "below_conduction_edge_in_hse06_ev": 4.05, "notes_on_hse06": ["Here it lies within the valence band."]}, {"from_charge": "+1", "to_charge": "0", "above_valence_edge_in_hse06_ev": 3.21, "below_conduction_edge_in_hse06_ev": 0.65}, {"from_charge": "0", "to_charge": "+1", "above_valence_edge_in_hse06_ev": 0.19, "below_conduction_edge_in_hse06_ev": 3.67}], "u_by_charge_in_hse06_ev": {"+1": -1.21}, "states_in_hse06": [{"charge": "+2", "unpaired_electrons": 0, "carriers": "on or beside the defect", "lowest_of_the_charges_tried_at_fermi_levels": "below 2.12 eV", "formation_energy_in_r2scan_ev": 1.22, "correction_included_in_hse06_ev": 0.73, "bonds_of_the_added_S": "O at 1.61, Ga at 2.35, Ga at 2.38, Ga at 2.47 Å", "new_bonds_between_anions": ["O95–S105 at 1.61 Å"], "other_minima": [{"uncorrected_energy_over_this_in_hse06_ev": 0.3, "unpaired_electrons": 0}], "unpaired_electrons_tried_in_either_method": [0, 2], "starts": {"HSE06": 2, "r²SCAN": 16}, "largest_force_ev_per_angstrom": 0.042, "relaxed_positions_of_atoms_that_moved_over_0.15_angstrom": {"Ga2": [7.28, 6.18, 1.09], "Ga6": [4.24, 7.23, 4.05], "Ga7": [7.66, 6.68, 4.41], "Ga10": [8.68, 5.34, 9.26], "Ga17": [10.68, 0.22, 1.46], "Ga19": [3.03, 8.34, 6.38], "Ga20": [4.23, 3.53, 3.4], "Ga21": [2.53, 4.72, 1.19], "Ga22": [6.21, 7.46, 7.83], "Ga24": [2.74, 4.48, 8.93], "Ga29": [11.02, 5.62, 0.38], "Ga38": [6.12, 4.33, 8.92], "Ga40": [1.83, 9.46, 3.7], "Ga41": [5.37, 5.03, 5.98], "Ga42": [9.33, 7.92, 1.43], "O45": [9.83, 1.77, 9.59], "O46": [1.33, 0.93, 3.8], "O48": [9.28, 6.35, 0.47], "O49": [7.04, 5.24, 10.31], "O50": [6.19, 3.41, 6.36], "O52": [9.45, 10.39, 2.91], "O57": [6.4, 2.6, 9.85], "O59": [5.91, 6.48, 4.96], "O61": [8.17, 1.51, 7.33], "O66": [0.41, 8.81, 4.77], "O67": [3.41, 5.83, 10.13], "O68": [8.67, 2.81, 2.33], "O70": [3.9, 4.52, 4.93], "O72": [3.26, 6.75, 5.56], "O74": [1.99, 5.42, 7.55], "O78": [2.45, 7.65, 3.27], "O79": [1.2, 9.52, 1.88], "O80": [7.94, 3.9, 8.28], "O84": [0.8, 7.19, 9.88], "O85": [2.76, 3.22, 2.32], "O87": [0.46, 1.69, 1.08], "O94": [7.83, 5.74, 2.77], "O95": [4.28, 4.96, 2.0], "O99": [5.5, 5.72, 7.7], "O102": [1.48, 8.44, 7.28], "O103": [5.1, 8.78, 3.59], "S105": [4.98, 6.41, 1.95]}}, {"charge": "+1", "unpaired_electrons": 1, "carriers": "on or beside the defect", "formation_energy_in_r2scan_ev": 2.88, "correction_included_in_hse06_ev": 0.23, "bonds_of_the_added_S": "Ga at 2.27, Ga at 2.34, Ga at 2.38 Å", "atoms_with_most_spin": [{"atom": "S105", "spin": 0.56}, {"atom": "O95", "spin": 0.3, "from_the_added_atom_angstrom": 2.3, "bonds": "Ga at 1.94, Ga at 1.95, Ga at 1.97 Å"}], "unpaired_electrons_tried_in_either_method": [1], "starts": {"HSE06": 1, "r²SCAN": 14}, "largest_force_ev_per_angstrom": 0.013, "relaxed_positions_of_atoms_that_moved_over_0.15_angstrom": {"Ga2": [7.47, 6.12, 1.14], "Ga6": [3.84, 7.2, 3.62], "Ga10": [8.7, 5.31, 9.18], "Ga42": [9.36, 7.97, 1.37], "O48": [9.33, 6.36, 0.48], "O49": [7.17, 5.19, 10.36], "O72": [3.21, 6.77, 5.31], "O80": [7.94, 3.8, 8.35], "O94": [7.87, 5.76, 2.91], "S105": [5.27, 6.51, 1.84]}}, {"charge": "0", "unpaired_electrons": 0, "lowest_of_the_charges_tried_at_fermi_levels": "above 2.12 eV", "formation_energy_in_r2scan_ev": 3.59, "bonds_of_the_added_S": "Ga at 2.25, Ga at 2.27, Ga at 2.31 Å", "other_minima": [{"uncorrected_energy_over_this_in_hse06_ev": 0.2, "unpaired_electrons": 0}], "unpaired_electrons_tried_in_either_method": [0], "starts": {"HSE06": 2, "r²SCAN": 11}, "largest_force_ev_per_angstrom": 0.03, "relaxed_positions_of_atoms_that_moved_over_0.15_angstrom": {"Ga2": [7.37, 6.19, 1.2], "Ga6": [3.83, 7.07, 3.56], "Ga10": [8.67, 5.35, 9.26], "Ga42": [9.38, 7.94, 1.36], "O48": [9.3, 6.35, 0.43], "O49": [7.15, 5.22, 10.4], "O67": [3.44, 5.81, 10.34], "O72": [3.28, 6.76, 5.33], "O94": [7.92, 5.78, 2.93], "O95": [3.04, 5.26, 3.18], "S105": [5.21, 6.26, 1.89]}}, {"charge": "−1", "unpaired_electrons": 1, "carriers": "some trapped elsewhere in the film", "formation_energy_in_r2scan_ev": 6.67, "correction_included_in_hse06_ev": 0.07, "bonds_of_the_added_S": "Ga at 2.25, Ga at 2.28, Ga at 2.55, Ga at 2.64 Å", "atoms_with_most_spin": [{"atom": "Ga14", "spin": 0.6, "from_the_added_atom_angstrom": 4.7, "bonds": "O at 1.94, O at 2.03, O at 2.04, O at 2.04 Å"}], "other_minima": [{"uncorrected_energy_over_this_in_hse06_ev": 0.6, "unpaired_electrons": 1, "carriers": "some spread over the cell"}], "unpaired_electrons_tried_in_either_method": [1], "starts": {"HSE06": 3, "r²SCAN": 12}, "largest_force_ev_per_angstrom": 0.015, "relaxed_positions_of_atoms_that_moved_over_0.15_angstrom": {"Ga2": [6.88, 4.4, 1.93], "Ga3": [4.64, 10.56, 3.86], "Ga6": [3.83, 7.07, 3.52], "Ga7": [7.77, 6.58, 4.57], "Ga9": [5.0, 10.37, 7.23], "Ga10": [8.53, 5.42, 9.61], "Ga14": [8.95, 3.85, 3.65], "Ga18": [8.27, 3.41, 6.67], "Ga20": [3.99, 3.7, 3.53], "Ga23": [4.48, 7.03, 0.12], "Ga26": [7.92, 1.35, 2.81], "Ga27": [6.48, 8.94, 2.56], "Ga28": [6.09, 2.33, 4.82], "Ga31": [10.24, 5.56, 6.0], "O44": [8.58, 4.84, 5.39], "O47": [4.68, 8.58, 7.11], "O49": [6.92, 5.09, 10.62], "O50": [6.38, 3.43, 6.28], "O56": [6.08, 0.59, 5.69], "O61": [8.35, 1.62, 7.28], "O62": [7.76, 8.31, 3.79], "O64": [8.18, 10.42, 9.56], "O68": [8.21, 2.98, 1.97], "O69": [0.77, 5.55, 1.8], "O72": [3.34, 6.78, 5.32], "O73": [3.12, 8.57, 10.8], "O78": [2.16, 7.81, 3.1], "O83": [9.35, 10.18, 5.57], "O91": [5.79, 3.52, 3.23], "O93": [7.59, 8.51, 1.11], "O94": [8.01, 5.43, 3.04], "O95": [3.06, 5.29, 3.11], "O101": [7.97, 2.26, 4.47], "O103": [4.9, 8.74, 3.61], "O104": [10.17, 3.78, 6.81], "S105": [5.5, 6.54, 2.06]}}]}